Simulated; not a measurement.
{"formula": "YGa5Al", "space_group": "P4/mmm", "property": "orbital make-up of the electronic states", "method": {"name": "r²SCAN, with Löwdin's projections of the states", "program": "our DFT code", "known_error": "In our tests on 61 crystals, our DFT code and VASP agreed within 0.05 eV on a centre and 1 point on a share nine times in ten, but another choice of orbitals often changes a share by 10 to 60% of itself, and typically moves a centre by 0.1 eV, or by 0.3 for an early metal's d and 0.7 for a metal's p."}, "notes": ["Our DFT code projects the states on free atoms' orbitals, made orthogonal by Löwdin's method, and our own script averages over energy, so counts and shares are approximate.", "A shell's centre is the mean energy of the middle 80% of its filled states, over all its element's atoms, and its marks are the means around their 10% and 90% points. Its count includes its share of the bonds, so a formally empty shell has one too.", "Energies are from the Fermi level, and states are counted down to −17 eV. A shell may have gaps between its marks, so its centre is a mean and needn't be a level. Weight in a distant band can pull a mark far out, and the centre too.", "Densities of states are of both spins, and are converged to about 5%, except beside narrow peaks and in dips. Those at the Fermi level are averaged over about 0.1 eV, so beside a steep edge they take in its tail.", "The rest of the states lies in shells that aren't named, such as most elements' outer s, or in no orbital, as between the atoms. Most metals' empty p shells aren't projected on, so their neighbours' counts and shares take in part of that weight.", "The d shell of Y is wide enough to take in part of the neighbours' states, so its weight in the filled states and at the Fermi level can be too high."], "structure": {"cell": {"a": 4.092, "c": 8.018}, "sites": [["Y", "1a", 0, 0, 0], ["Ga", "1c", 0.5, 0.5, 0], ["Ga", "4i", 0, 0.5, 0.2855], ["Al", "1d", 0.5, 0.5, 0.5]], "relaxed_in": "r²SCAN", "starting_structure": "a calculated one from the Alexandria database"}, "values": {"filled_shells": {"Y 4d": {"electrons_per_atom": 2.5, "centre_eV": -2.5, "lower_mark_eV": -6.7, "upper_mark_eV": -0.4}, "Ga 4s": {"electrons_per_atom": 1.1, "centre_eV": -5.96, "lower_mark_eV": -9.4, "upper_mark_eV": -2.1}, "Ga 4p": {"electrons_per_atom": 1.9, "centre_eV": -3.28, "lower_mark_eV": -8.1, "upper_mark_eV": -0.6}, "Al 3p": {"electrons_per_atom": 2.1, "centre_eV": -4.18, "lower_mark_eV": -8.7, "upper_mark_eV": -0.8}}, "states_at_the_fermi_level_per_eV_per_atom": 0.35, "mean_states_per_eV_per_atom_in_ranges_from_the_fermi_level": {"−1.5 to 0 eV": 0.43, "−0.3 to 0 eV": 0.39, "0 to 0.3 eV": 0.34, "0 to 1.5 eV": 0.39}, "shares_at_the_fermi_level_percent": {"Ga 4p": 53, "Y 4d": 20, "Ga 4s": 14, "Al 3p": 8, "the rest": 5}, "states_at_the_fermi_level_per_eV_per_atom_of_its_element": {"Y 4d": 0.5, "Ga 4s": 0.068, "Ga 4p": 0.26, "Al 3p": 0.19}}, "ground_state": {"method": "r²SCAN", "program": "our DFT code", "energy_above_hull_meV_per_atom": 120, "magnetic_order": "none"}, "notes_on_the_results": {"notes": ["Within 1.5 eV of the Fermi level the density of states, per eV and atom and averaged over about 0.1 eV, is highest (0.52) at −1.20 eV. Within 1.5 eV of the Fermi level it is lowest (0.33) at +0.40 eV."]}, "run_times": {"this_property": ["Our DFT code, r²SCAN single point with density of states (7 atoms, 405 k-points, 2,048-point k-mesh for the density of states): 46 s on 4 vCPUs (Intel Xeon)."]}}